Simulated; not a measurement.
{"material": "amorphous Zr₀.₆Ta₀.₄O₂.₂ on Si", "family": "amorphous insulators on silicon, germanium and other cubic channels", "design": {"channel": "Si", "host": "Zr", "guest": "Ta", "share": 0.4, "nitrogen": 0}, "what": "one periodic stack of amorphous Zr₀.₆Ta₀.₄O₂.₂ and Si(001), with two interfaces", "formula": "Ta14Zr21O93Si88", "method": "A stack is periodic, with two abrupt interfaces on Si(001), and has no native oxide, interlayer, hydrogen or fixed charge. The insulator has just enough extra anions to take the electrons of the faces' cut bonds. The insulator was melted and quenched between the faces by the learned potential PET-MAD, with every mass set to 25 u, under restraints that keep the channel whole, its back bonds free of anions, the anions apart and the film unpolarised. Then r²SCAN relaxed it for up to about eight steps at one k-point, with the channel's inner planes held, and lined up the two sides by the potentials at their atoms. The insulator's edges are medians over 6 cells of the glass alone, which PET-MAD quenched and r²SCAN relaxed. They are from PBE0 with 1/ε∞ of exact exchange, in one snapshot of PET-MAD's zero-point and 300 K vibrations. The channel's edges are HSE06's at r²SCAN's lattice, with the valence edge raised as spin–orbit coupling raises r²SCAN's. The code is our DFT code, but for the channel's lattice and spin–orbit shift and the glass's ε∞, which are VASP's.", "check_against_measurements": {"summary": "This method failed its check, against internal photoemission from one group on 12 channels and photoemission from seven groups on silicon. Between channels, a change in the insulator's conduction edge over the channel's valence edge was 0.68 eV off (root mean square), where 0.5 was allowed and predicting no change gives 0.70. A change of insulator was 0.69 eV off for electrons, against 0.64, and 0.87 for holes, against 0.92. Without silica, both were about twice as far off as predicting no change. Against internal photoemission, the conduction edges of insulators other than silica lay 0.5 eV too low on silicon, on average, and 0.5 eV too high on germanium. Barriers for holes were 0.7 eV too high on average, and Al₂O₃'s and HfO₂'s on silicon 0.9 to 2.3 eV too high. Nine of the alloy channels weren't compared, SiGe among them. The channel's gap, which the barrier for electrons subtracts, is unchecked, as are the density, the permittivity and the bonds.", "properties": {}}, "caveats": ["The potential feels no long-range field, and it sets where the ions near the interface end up, and so the interface's dipole. Melting eight pairs again in r²SCAN moved their mean barriers by up to 0.7 eV, and the standard errors leave that out.", "A stack has a gap if r²SCAN gives it over 0.3 eV at its one k-point. The others are averaged in, and the mean is unsound if they are the majority.", "By our own rule, a cell is partly crystallised if its cations' strongest Bragg peak is over half a perfect crystal's. Glassy ones have 0.15 to 0.4 of it, and some lie between.", "The hybrid's gaps of these glasses can miss those of real films by about 2 eV either way. Silica's is 9.9 eV against a measured 8.9 (Afanas'ev and Stesmans, 2000)."], "why_null": "On silicon, melts by this potential put the conduction edges of Al₂O₃, AlN and ZrO₂ 0.9 to 1.7 eV below those from internal photoemission, so such melts' barriers are left null where the cations are mostly Al or mostly Zr.", "against_photoemission": "This very pair wasn't compared. In the check's ZrO₂ on Si, the insulator's conduction edge over the channel's valence edge is 0.57 eV below the median of 3 series of measurements (whose values span 1.0 eV), and the barrier for holes is 0.30 eV above the median of 3 series of measurements (whose values span 0.6 eV). This design may miss by another amount.", "this_stack": {"electron_barrier_ev": null, "hole_barrier_ev": null, "r2scan_gap_at_one_k_point_ev": 1.233}, "mean_of_all_stacks": {"electron_barrier_ev": null, "hole_barrier_ev": null, "percent_with_a_gap": 90.0}, "partly_crystallised": false, "strongest_bragg_peak_of_the_cations": 0.238, "mean_atom_of_the_channel_faces": {"bonds_to_insulator_anions": 2.0, "bonds_to_insulator_cations": 0.0, "bonds_along_the_face": 0.0, "share_with_under_four_bonds": 0.0}, "largest_force_left_ev_angstrom": 0.129, "quench_ps": 13.8, "structure_from_learned_potential": {"lattice_angstrom": [[10.88, 0.0, 0.0], [0.0, 10.88, 0.0], [0.0, 0.0, 31.998]], "sites_fractional": [["Si", 0.9723, 0.9768, 0.4256], ["Si", 0.2549, 0.2735, 0.4226], ["Si", 0.026, 0.5092, 0.4209], ["Si", 0.2363, 0.7154, 0.4241], ["Si", 0.5304, 0.0138, 0.4267], ["Si", 0.7391, 0.2181, 0.4286], ["Si", 0.4613, 0.4841, 0.4259], ["Si", 0.7617, 0.7767, 0.4251], ["Si", 0.1245, 0.3735, 0.3754], ["Si", 0.3758, 0.1222, 0.3877], ["Si", 0.1224, 0.8673, 0.3866], ["Si", 0.3723, 0.6198, 0.3777], ["Si", 0.6218, 0.371, 0.39], ["Si", 0.8713, 0.1179, 0.3808], ["Si", 0.6286, 0.88, 0.3791], ["Si", 0.8721, 0.6251, 0.3863], ["Si", 0.9947, 0.2448, 0.3387], ["Si", 0.2487, 0.9976, 0.3436], ["Si", 0.998, 0.7475, 0.3415], ["Si", 0.2495, 0.4991, 0.3359], ["Si", 0.4994, 0.2492, 0.343], ["Si", 0.7502, 0.0006, 0.337], ["Si", 0.5007, 0.751, 0.3394], ["Si", 0.746, 0.4968, 0.3439], ["Si", 0.125, 0.125, 0.2975], ["Si", 0.375, 0.375, 0.2975], ["Si", 0.125, 0.625, 0.2975], ["Si", 0.375, 0.875, 0.2975], ["Si", 0.625, 0.125, 0.2975], ["Si", 0.875, 0.375, 0.2975], ["Si", 0.625, 0.625, 0.2975], ["Si", 0.875, 0.875, 0.2975], ["Si", 0.0, 0.0, 0.255], ["Si", 0.25, 0.25, 0.255], ["Si", 0.0, 0.5, 0.255], ["Si", 0.25, 0.75, 0.255], ["Si", 0.5, 0.0, 0.255], ["Si", 0.75, 0.25, 0.255], ["Si", 0.5, 0.5, 0.255], ["Si", 0.75, 0.75, 0.255], ["Si", 0.125, 0.375, 0.2125], ["Si", 0.375, 0.125, 0.2125], ["Si", 0.125, 0.875, 0.2125], ["Si", 0.375, 0.625, 0.2125], ["Si", 0.625, 0.375, 0.2125], ["Si", 0.875, 0.125, 0.2125], ["Si", 0.625, 0.875, 0.2125], ["Si", 0.875, 0.625, 0.2125], ["Si", 0.0, 0.25, 0.17], ["Si", 0.25, 0.0, 0.17], ["Si", 0.0, 0.75, 0.17], ["Si", 0.25, 0.5, 0.17], ["Si", 0.5, 0.25, 0.17], ["Si", 0.75, 0.0, 0.17], ["Si", 0.5, 0.75, 0.17], ["Si", 0.75, 0.5, 0.17], ["Si", 0.125, 0.125, 0.1275], ["Si", 0.375, 0.375, 0.1275], ["Si", 0.125, 0.625, 0.1275], ["Si", 0.375, 0.875, 0.1275], ["Si", 0.625, 0.125, 0.1275], ["Si", 0.875, 0.375, 0.1275], ["Si", 0.625, 0.625, 0.1275], ["Si", 0.875, 0.875, 0.1275], ["Si", 0.9979, 0.0018, 0.0837], ["Si", 0.2473, 0.2538, 0.0842], ["Si", 0.0007, 0.4967, 0.0836], ["Si", 0.2505, 0.7523, 0.0841], ["Si", 0.497, 0.9978, 0.0855], ["Si", 0.7493, 0.2529, 0.0829], ["Si", 0.4988, 0.4971, 0.0853], ["Si", 0.7481, 0.7538, 0.0854], ["Si", 0.1253, 0.3735, 0.0376], ["Si", 0.3691, 0.1216, 0.0444], ["Si", 0.1238, 0.8768, 0.0411], ["Si", 0.377, 0.6221, 0.0432], ["Si", 0.6157, 0.3744, 0.0401], ["Si", 0.8756, 0.128, 0.0394], ["Si", 0.619, 0.8728, 0.0423], ["Si", 0.8699, 0.6252, 0.0443], ["Si", 0.0194, 0.2298, 0.9934], ["Si", 0.2291, 0.0214, 0.9987], ["Si", 0.0161, 0.7271, 0.0029], ["Si", 0.2343, 0.5262, 0.9984], ["Si", 0.507, 0.222, 0.9998], ["Si", 0.7219, 0.0208, 0.0021], ["Si", 0.5183, 0.7226, 0.9999], ["Si", 0.7267, 0.5218, 0.0018], ["O", 0.9237, 0.6417, 0.726], ["O", 0.611, 0.6275, 0.8165], ["Ta", 0.1952, 0.058, 0.6814], ["O", 0.0529, 0.5545, 0.9097], ["O", 0.8939, 0.4456, 0.7722], ["O", 0.317, 0.3543, 0.5269], ["O", 0.4936, 0.7345, 0.5444], ["O", 0.8082, 0.9865, 0.6959], ["O", 0.4226, 0.9044, 0.786], ["Zr", 0.6125, 0.2798, 0.7453], ["O", 0.2806, 0.5074, 0.9487], ["O", 0.3941, 0.2255, 0.6041], ["O", 0.0179, 0.0918, 0.7325], ["Ta", 0.8596, 0.1412, 0.7157], ["O", 0.6888, 0.5189, 0.6376], ["O", 0.4722, 0.6872, 0.6366], ["Ta", 0.228, 0.5708, 0.8968], ["O", 0.8662, 0.3518, 0.6068], ["Zr", 0.7445, 0.9147, 0.6413], ["O", 0.1119, 0.4469, 0.7217], ["O", 0.3641, 0.512, 0.6954], ["Ta", 0.7413, 0.3567, 0.6494], ["O", 0.4467, 0.4202, 0.8545], ["O", 0.2086, 0.2178, 0.7037], ["O", 0.145, 0.2816, 0.7914], ["O", 0.7825, 0.1947, 0.7624], ["O", 0.4562, 0.1796, 0.8605], ["O", 0.3152, 0.7556, 0.4639], ["O", 0.0941, 0.9178, 0.656], ["Zr", 0.1374, 0.0773, 0.7841], ["O", 0.9705, 0.6246, 0.5681], ["O", 0.8078, 0.5463, 0.8764], ["O", 0.0151, 0.0546, 0.466], ["O", 0.613, 0.785, 0.8845], ["Zr", 0.9119, 0.4433, 0.9142], ["O", 0.0086, 0.4283, 0.4634], ["O", 0.8706, 0.8728, 0.4398], ["Zr", 0.0115, 0.727, 0.7846], ["O", 0.0172, 0.0895, 0.8291], ["O", 0.9775, 0.7424, 0.8493], ["Ta", 0.2897, 0.8165, 0.763], ["O", 0.1235, 0.1233, 0.9853], ["O", 0.1624, 0.672, 0.6292], ["O", 0.8168, 0.7108, 0.7921], ["Zr", 0.0459, 0.7264, 0.676], ["O", 0.8315, 0.8492, 0.8905], ["O", 0.8016, 0.4638, 0.9631], ["O", 0.6295, 0.1205, 0.4409], ["O", 0.9813, 0.2739, 0.9457], ["O", 0.2185, 0.1929, 0.8862], ["O", 0.7459, 0.4397, 0.7108], ["Zr", 0.4957, 0.7484, 0.4825], ["Zr", 0.0283, 0.9945, 0.5973], ["Ta", 0.9455, 0.4622, 0.7121], ["Ta", 0.4787, 0.0418, 0.8203], ["O", 0.355, 0.4052, 0.7831], ["Zr", 0.0374, 0.4118, 0.8127], ["O", 0.1088, 0.8554, 0.5634], ["O", 0.6876, 0.2108, 0.6881], ["O", 0.1235, 0.6258, 0.9932], ["Ta", 0.7073, 0.9756, 0.9], ["O", 0.489, 0.5647, 0.4667], ["O", 0.3587, 0.7897, 0.7068], ["Ta", 0.5667, 0.6383, 0.5853], ["O", 0.5403, 0.995, 0.9206], ["O", 0.1723, 0.2544, 0.4652], ["O", 0.0546, 0.9736, 0.9053], ["Ta", 0.1248, 0.6871, 0.5729], ["O", 0.9513, 0.5394, 0.6568], ["O", 0.632, 0.9946, 0.8423], ["O", 0.852, 0.9991, 0.6017], ["O", 0.1876, 0.3936, 0.6078], ["Ta", 0.4532, 0.6573, 0.6918], ["Zr", 0.5055, 0.163, 0.6521], ["Zr", 0.7622, 0.7048, 0.8539], ["O", 0.6857, 0.7548, 0.6126], ["O", 0.6167, 0.2864, 0.6194], ["Zr", 0.4407, 0.8114, 0.8991], ["O", 0.6263, 0.6245, 0.9856], ["O", 0.2143, 0.5928, 0.5344], ["O", 0.3451, 0.0509, 0.6578], ["O", 0.2952, 0.985, 0.9552], ["O", 0.8264, 0.2436, 0.4692], ["Zr", 0.004, 0.1473, 0.8867], ["O", 0.4352, 0.2344, 0.9555], ["O", 0.9621, 0.3313, 0.8643], ["O", 0.0642, 0.362, 0.5345], ["O", 0.7608, 0.9601, 0.9585], ["O", 0.3405, 0.3933, 0.4403], ["O", 0.54, 0.1485, 0.7781], ["O", 0.46, 0.2754, 0.7053], ["O", 0.9118, 0.2931, 0.6853], ["Zr", 0.3744, 0.1053, 0.9143], ["O", 0.189, 0.7462, 0.9029], ["Zr", 0.2891, 0.3669, 0.7262], ["O", 0.1427, 0.5985, 0.441], ["Zr", 0.9969, 0.2213, 0.4921], ["O", 0.5925, 0.0089, 0.6404], ["O", 0.6739, 0.7377, 0.463], ["Zr", 0.0354, 0.2922, 0.5938], ["O", 0.6256, 0.1325, 0.9927], ["O", 0.093, 0.1427, 0.6303], ["O", 0.4594, 0.4965, 0.5873], ["O", 0.3078, 0.1226, 0.8029], ["O", 0.2336, 0.9794, 0.733], ["Ta", 0.4574, 0.5382, 0.8139], ["Zr", 0.8288, 0.6211, 0.6111], ["O", 0.0937, 0.5814, 0.8001], ["Zr", 0.1841, 0.448, 0.4955], ["O", 0.4437, 0.7636, 0.9587], ["Ta", 0.0213, 0.8108, 0.9021], ["O", 0.2009, 0.4441, 0.8569], ["O", 0.7096, 0.5819, 0.5608], ["O", 0.3768, 0.6438, 0.868], ["O", 0.9676, 0.768, 0.9567], ["O", 0.1496, 0.8713, 0.7979], ["O", 0.8195, 0.106, 0.8926], ["O", 0.6058, 0.6651, 0.72], ["O", 0.3562, 0.6601, 0.7814], ["O", 0.8965, 0.7748, 0.6431], ["Ta", 0.3429, 0.3719, 0.5832], ["O", 0.3729, 0.9544, 0.8668], ["Zr", 0.3108, 0.287, 0.8381], ["Zr", 0.7192, 0.5778, 0.7592], ["O", 0.5845, 0.4461, 0.7744], ["O", 0.1298, 0.7518, 0.7315], ["O", 0.494, 0.9298, 0.4659], ["O", 0.0114, 0.1422, 0.5527]]}, "structure_after_r2scan": {"lattice_angstrom": [[10.88, 0.0, 0.0], [0.0, 10.88, 0.0], [0.0, 0.0, 31.998]], "sites_fractional": [["Si", 0.9737, 0.9812, 0.4257], ["Si", 0.2598, 0.2762, 0.4221], ["Si", 0.0299, 0.5108, 0.4213], ["Si", 0.2395, 0.7183, 0.4238], ["Si", 0.5345, 0.0174, 0.4268], ["Si", 0.7416, 0.2208, 0.428], ["Si", 0.4658, 0.4877, 0.4254], ["Si", 0.7657, 0.7807, 0.4252], ["Si", 0.1266, 0.3749, 0.3758], ["Si", 0.3788, 0.1234, 0.3881], ["Si", 0.1239, 0.8704, 0.3873], ["Si", 0.3744, 0.6219, 0.3776], ["Si", 0.6245, 0.373, 0.3901], ["Si", 0.8727, 0.12, 0.3807], ["Si", 0.6309, 0.8818, 0.3795], ["Si", 0.8744, 0.6268, 0.3873], ["Si", 0.9963, 0.2462, 0.3387], ["Si", 0.2503, 0.9991, 0.3435], ["Si", 0.9997, 0.749, 0.3418], ["Si", 0.251, 0.5006, 0.3359], ["Si", 0.5011, 0.2507, 0.3429], ["Si", 0.7515, 0.0017, 0.3368], ["Si", 0.5029, 0.7529, 0.3394], ["Si", 0.7483, 0.4987, 0.3438], ["Si", 0.125, 0.125, 0.2975], ["Si", 0.375, 0.375, 0.2975], ["Si", 0.125, 0.625, 0.2975], ["Si", 0.375, 0.875, 0.2975], ["Si", 0.625, 0.125, 0.2975], ["Si", 0.875, 0.375, 0.2975], ["Si", 0.625, 0.625, 0.2975], ["Si", 0.875, 0.875, 0.2975], ["Si", 0.0, 0.0, 0.255], ["Si", 0.25, 0.25, 0.255], ["Si", 0.0, 0.5, 0.255], ["Si", 0.25, 0.75, 0.255], ["Si", 0.5, 0.0, 0.255], ["Si", 0.75, 0.25, 0.255], ["Si", 0.5, 0.5, 0.255], ["Si", 0.75, 0.75, 0.255], ["Si", 0.125, 0.375, 0.2125], ["Si", 0.375, 0.125, 0.2125], ["Si", 0.125, 0.875, 0.2125], ["Si", 0.375, 0.625, 0.2125], ["Si", 0.625, 0.375, 0.2125], ["Si", 0.875, 0.125, 0.2125], ["Si", 0.625, 0.875, 0.2125], ["Si", 0.875, 0.625, 0.2125], ["Si", 0.0, 0.25, 0.17], ["Si", 0.25, 0.0, 0.17], ["Si", 0.0, 0.75, 0.17], ["Si", 0.25, 0.5, 0.17], ["Si", 0.5, 0.25, 0.17], ["Si", 0.75, 0.0, 0.17], ["Si", 0.5, 0.75, 0.17], ["Si", 0.75, 0.5, 0.17], ["Si", 0.125, 0.125, 0.1275], ["Si", 0.375, 0.375, 0.1275], ["Si", 0.125, 0.625, 0.1275], ["Si", 0.375, 0.875, 0.1275], ["Si", 0.625, 0.125, 0.1275], ["Si", 0.875, 0.375, 0.1275], ["Si", 0.625, 0.625, 0.1275], ["Si", 0.875, 0.875, 0.1275], ["Si", 0.9989, 0.002, 0.0841], ["Si", 0.248, 0.2531, 0.0846], ["Si", 0.0013, 0.4972, 0.084], ["Si", 0.2508, 0.752, 0.0846], ["Si", 0.4977, 0.9974, 0.086], ["Si", 0.7497, 0.2526, 0.0834], ["Si", 0.4998, 0.497, 0.0856], ["Si", 0.7485, 0.7534, 0.0858], ["Si", 0.1263, 0.3741, 0.0381], ["Si", 0.3708, 0.1217, 0.045], ["Si", 0.1258, 0.8777, 0.0415], ["Si", 0.3785, 0.6235, 0.0439], ["Si", 0.6175, 0.3747, 0.0405], ["Si", 0.8773, 0.1288, 0.04], ["Si", 0.6198, 0.8728, 0.0429], ["Si", 0.8715, 0.6261, 0.0448], ["Si", 0.0221, 0.2296, 0.9949], ["Si", 0.2317, 0.022, 0.9999], ["Si", 0.0186, 0.7277, 0.0042], ["Si", 0.2359, 0.5272, 0.0002], ["Si", 0.51, 0.2219, 0.0013], ["Si", 0.7238, 0.021, 0.0041], ["Si", 0.5203, 0.7226, 0.0011], ["Si", 0.7286, 0.5227, 0.0031], ["O", 0.9387, 0.6481, 0.7272], ["O", 0.6204, 0.6288, 0.8172], ["Ta", 0.208, 0.0677, 0.6817], ["O", 0.0589, 0.5561, 0.9108], ["O", 0.9067, 0.4524, 0.7731], ["O", 0.3301, 0.3603, 0.527], ["O", 0.5057, 0.7399, 0.5441], ["O", 0.8226, 0.9947, 0.6957], ["O", 0.4332, 0.9127, 0.7858], ["Zr", 0.626, 0.2836, 0.7463], ["O", 0.2854, 0.5096, 0.9503], ["O", 0.4114, 0.232, 0.6035], ["O", 0.0308, 0.1015, 0.733], ["Ta", 0.8724, 0.1489, 0.7157], ["O", 0.7026, 0.5292, 0.64], ["O", 0.4931, 0.7026, 0.6366], ["Ta", 0.2337, 0.5744, 0.8988], ["O", 0.8806, 0.369, 0.6077], ["Zr", 0.7608, 0.9194, 0.6411], ["O", 0.1271, 0.4524, 0.7228], ["O", 0.3817, 0.5215, 0.6937], ["Ta", 0.7564, 0.3668, 0.6502], ["O", 0.4559, 0.4219, 0.8543], ["O", 0.2241, 0.227, 0.7046], ["O", 0.1492, 0.2844, 0.7954], ["O", 0.7962, 0.199, 0.7631], ["O", 0.4623, 0.1835, 0.8623], ["O", 0.3177, 0.7585, 0.4641], ["O", 0.1079, 0.9267, 0.6559], ["Zr", 0.1461, 0.0827, 0.7856], ["O", 0.9863, 0.6347, 0.5695], ["O", 0.8181, 0.5495, 0.8765], ["O", 0.0172, 0.0625, 0.4659], ["O", 0.6208, 0.7882, 0.8854], ["Zr", 0.9165, 0.4452, 0.9162], ["O", 0.0169, 0.4302, 0.4647], ["O", 0.8724, 0.8782, 0.4411], ["Zr", 0.0214, 0.7328, 0.7856], ["O", 0.0248, 0.0879, 0.8304], ["O", 0.9848, 0.7501, 0.8498], ["Ta", 0.3013, 0.8234, 0.7632], ["O", 0.1264, 0.1238, 0.9861], ["O", 0.179, 0.6808, 0.6294], ["O", 0.8262, 0.7144, 0.7928], ["Zr", 0.0622, 0.7367, 0.6758], ["O", 0.8382, 0.8503, 0.8923], ["O", 0.8039, 0.4667, 0.9637], ["O", 0.6339, 0.1228, 0.4419], ["O", 0.9849, 0.2744, 0.9468], ["O", 0.2256, 0.1968, 0.8871], ["O", 0.7606, 0.4459, 0.7118], ["Zr", 0.4996, 0.7525, 0.4815], ["Zr", 0.0461, 0.0052, 0.5951], ["Ta", 0.9614, 0.4713, 0.7133], ["Ta", 0.4875, 0.0483, 0.8218], ["O", 0.3601, 0.4126, 0.783], ["Zr", 0.0454, 0.4178, 0.8157], ["O", 0.1262, 0.8622, 0.5637], ["O", 0.7028, 0.2182, 0.6888], ["O", 0.1257, 0.6268, 0.9938], ["Ta", 0.7125, 0.9751, 0.9024], ["O", 0.4927, 0.5678, 0.4667], ["O", 0.3731, 0.7979, 0.7072], ["Ta", 0.5813, 0.6467, 0.5845], ["O", 0.5448, 0.9949, 0.922], ["O", 0.1801, 0.2573, 0.4658], ["O", 0.0609, 0.9773, 0.9078], ["Ta", 0.1422, 0.6937, 0.5727], ["O", 0.9687, 0.5476, 0.658], ["O", 0.6389, 0.9988, 0.8438], ["O", 0.8709, 0.0018, 0.6024], ["O", 0.2052, 0.399, 0.6082], ["Ta", 0.4694, 0.6679, 0.6912], ["Zr", 0.5207, 0.1695, 0.6516], ["Zr", 0.7709, 0.7078, 0.8548], ["O", 0.7044, 0.7626, 0.6101], ["O", 0.6328, 0.2957, 0.6203], ["Zr", 0.4474, 0.813, 0.9001], ["O", 0.6286, 0.6255, 0.9866], ["O", 0.228, 0.5944, 0.5349], ["O", 0.3589, 0.0598, 0.6591], ["O", 0.2981, 0.9865, 0.9559], ["O", 0.8309, 0.2507, 0.4683], ["Zr", 0.0069, 0.1493, 0.8878], ["O", 0.439, 0.2352, 0.9565], ["O", 0.9673, 0.3334, 0.8658], ["O", 0.0786, 0.3686, 0.5349], ["O", 0.7641, 0.9601, 0.9601], ["O", 0.3448, 0.3967, 0.4406], ["O", 0.5511, 0.1566, 0.7799], ["O", 0.476, 0.2815, 0.7051], ["O", 0.9256, 0.3012, 0.6858], ["Zr", 0.3787, 0.107, 0.916], ["O", 0.1954, 0.7491, 0.904], ["Zr", 0.307, 0.3775, 0.7248], ["O", 0.1474, 0.6004, 0.4416], ["Zr", 0.0016, 0.2298, 0.4906], ["O", 0.6097, 0.0168, 0.6408], ["O", 0.6779, 0.7412, 0.4634], ["Zr", 0.0498, 0.3033, 0.5934], ["O", 0.6278, 0.1319, 0.9933], ["O", 0.109, 0.1517, 0.63], ["O", 0.4736, 0.5052, 0.5889], ["O", 0.3165, 0.1285, 0.8037], ["O", 0.2431, 0.9873, 0.7333], ["Ta", 0.465, 0.5419, 0.8146], ["Zr", 0.8434, 0.6256, 0.6112], ["O", 0.1027, 0.5882, 0.8021], ["Zr", 0.1969, 0.4522, 0.4938], ["O", 0.4474, 0.7636, 0.9591], ["Ta", 0.0276, 0.8147, 0.9037], ["O", 0.209, 0.4474, 0.8585], ["O", 0.7238, 0.584, 0.5618], ["O", 0.3837, 0.6443, 0.8686], ["O", 0.9719, 0.7691, 0.9574], ["O", 0.163, 0.8763, 0.7985], ["O", 0.8249, 0.1063, 0.8942], ["O", 0.6197, 0.6738, 0.7206], ["O", 0.3666, 0.6673, 0.7819], ["O", 0.9053, 0.7775, 0.6467], ["Ta", 0.3594, 0.3788, 0.5826], ["O", 0.3818, 0.9577, 0.8672], ["Zr", 0.3168, 0.2906, 0.8397], ["Zr", 0.7292, 0.5824, 0.7599], ["O", 0.5931, 0.4508, 0.774], ["O", 0.1424, 0.7569, 0.7322], ["O", 0.4971, 0.9334, 0.4661], ["O", 0.021, 0.153, 0.5535]]}, "definitions": "The barrier for holes is the channel's valence edge less the insulator's, and that for electrons is the insulator's conduction edge less the channel's. By our own rule, the glass's valence edge passes over one filled level for every 20 anions, which in oxides usually puts it 0.2 to 0.7 eV under the highest, and with nitrogen can put it further. Its conduction edge passes over up to as many empty levels that are spread over fewer than ten atoms.", "run_times": ["r²SCAN and HSE06 on the channel's crystal in our DFT code (8 atoms): 26 s on 16 vCPUs (Intel Xeon).", "melt, quench and vibrations of the glass with PET-MAD, 6 runs (96 atoms): 2,016 to 2,925 s each on 4 vCPUs (AMD EPYC).", "r²SCAN relaxation of the glass in our DFT code, 6 runs (96 atoms): 234 to 653 s each on 16 vCPUs (AMD EPYC, Intel Xeon).", "levels of the glass in our DFT code, once with HSE06 and twice with dielectric-dependent PBE0, 6 runs (96 atoms): 194 to 673 s each on 16 vCPUs (AMD EPYC, Intel Xeon).", "melt and quench of the insulator on the channel with PET-MAD, 10 runs (216 atoms): 495 to 1,370 s each on 16 vCPUs (AMD EPYC, Intel Xeon).", "r²SCAN relaxation of the stack in our DFT code, 10 runs (216 atoms): 96 to 228 s each on 16 vCPUs (AMD EPYC, Intel Xeon)."]}